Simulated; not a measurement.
{"formula": "Ti5Ga2C3", "space_group": "R-3m", "property": "barrier to an atom's migration", "of": {"atom": "Ti", "mechanism": "vacancy", "path": "the easiest"}, "method": {"name": "r²SCAN in a supercell, on paths from nudged elastic bands in the learned potential PET-MAD", "program": "The DFT code, with UPET 0.3.1 and ASE 3.30 for the paths", "known_error": ""}, "notes": ["The barrier is the least energy, above the lowest form of one isolated vacancy, at which the hops that were found join into an endless path. The energy to make the vacancy, its binding to other defects, and zero-point motion are left out.", "The supercell has 70 atoms and repeats every 8.1 Å, with the crystal's lattice held. The vacancy is neutral, since the crystal is a metal.", "The potential's own figures and the size corrections come from structures that the learned potential PET-MAD relaxed and DFT didn't. The potential was trained on r²SCAN.", "Only hops between Ti's own sites were tried, though in an alloy a path through another element's may be lower.", "Each energy has its own size correction, for the strain between the defect and its periodic copies, which the potential finds in a cell of 280 atoms.", "An element's sites are numbered in the order in which the structure lists them.", "The search follows a limited number of forms and hops, and can miss a lower path.", "Fixed settings of the search for hops, unless a run says otherwise: BFGS relaxes the defect's forms to 0.015 eV/Å or for 150 steps, whichever comes first. Each hop is first relaxed halfway along, in up to 5 of the roomiest ways past the atoms in between. Only hops that may bear on a barrier, and a few more, get a band, by one of those ways. Another way gets one only if its middle lies below that band's top, so a lower way can be missed. A band starts with 5 to 9 images between its ends, and has springs of 1 eV/Å² and the improved tangent. FIRE moves it to 0.3 eV/Å or for 25 steps, and then, with its top image climbing and looser limits for the others, to 0.04 eV/Å or for 80 steps. A band that passes a resting place is split there. A top image that hasn't settled is then moved on its own, by BFGS. A hop is given up if its ends relax to other places, if over 0.12 eV/Å is left on its top image, or if an atom jumps over 2.2 Å between images. In a larger cell BFGS relaxes each form and saddle to 0.01 eV/Å or for 110 steps, with a saddle kept from moving along its unstable mode, or along its band if none is found. It counts as lost there if its fastest atom's distance to one of its 4 nearest neighbours changes by over 0.3 Å. Any band still running 120 minutes into the search is stopped, and so is any relaxation at 180 minutes.", "Fixed settings of the denser bands in PET-MAD: up to 12 hops that still have no saddle, and may decide the easiest path or the barrier that was asked for, get such bands from two starts, and keep the lower. Those have 7 to 35 images between their ends, whatever number the run has set, and springs of 5 eV/Å². FIRE moves them whole for up to 250 steps, and only then do their top images climb, by BFGS. They are given up 220 minutes into the search, and in this potential the search's other two limits on time are 180 minutes longer than usual.", "Fixed settings of DFT's correction of a hop: it takes up to 10 quasi-Newton steps, which start from the potential's force constants and move no atom over 0.2 Å. They end once the next is predicted to change the energy by under 0.02 eV, or 0.06 after the last that is allowed, and that change is added. A saddle whose first forces reach 0.15 eV/Å (rms) is also tested by a step off it, if any step is left."], "caution": "Some of these results are doubtful; see the notes after them.", "values": {"barrier_eV": 3.17, "path_crosses_the_crystal": "in the ab plane", "hops_calculated_in_DFT": [{"between": "Ti2 and Ti2", "length_Å": 3.07, "direction": "along a", "saddle_above_the_lowest_form_eV": 3.17}, {"between": "Ti2 and Ti2", "length_Å": 2.9, "saddle_above_the_lowest_form_eV": 3.23}, {"between": "Ti3 and Ti3", "length_Å": 3.07, "direction": "along a", "saddle_above_the_lowest_form_eV": 3.59}], "energy_above_the_lowest_form_eV": {"Ti2": 0.0, "Ti3": 0.19}, "neighbours_of_the_moving_atom": {"at_the_limiting_saddle": "1 C at 1.95 Å and 1 Ga at 2.54 Å", "nearest_other_atom_there": "C at 2.56 Å", "nearest_C_there_had_they_not_moved": "1.61 Å", "nearest_C_when_it_is_on_its_lattice_site": "3 at 2.11 Å"}, "size_correction_in_the_barrier_eV": -0.03, "by_the_learned_potential_alone": {"barrier_eV": 3.2, "energies_along_the_limiting_hop_without_size_correction_eV": [0.0, 0.72, 2.5, 3.23, 2.44, 0.71, 0.0], "limiting_hop_bows_by_Å": 0.2}}, "structure": {"cell": {"a": 3.074, "c": 47.414}, "sites": [["Ti", "3a", 0, 0, 0], ["Ti", "6c", 0, 0, 0.1908], ["Ti", "6c", 0, 0, 0.2835], ["Ga", "6c", 0, 0, 0.0964], ["C", "3b", 0, 0, 0.5], ["C", "6c", 0, 0, 0.3606]], "relaxed_in": "r²SCAN", "starting_structure": "a calculated one, made by putting other elements into a structure from the Materials Project or the Crystallography Open Database and relaxing it with the learned potential PET-OMat"}, "ground_state": {"method": "r²SCAN", "program": "dft", "energy_above_hull_meV_per_atom": 0, "magnetic_order": "none"}, "notes_on_the_results": {"notes": ["As the potential relaxes it, without DFT, the vacancy is lowest at Ti2. It is 0.10 eV higher at Ti3 and 2.10 eV higher at Ti1.", "On the potential's vacancy and saddle, r²SCAN found forces of 0.12 eV/Å (rms). Relaxing them in r²SCAN moved atoms by up to 0.13 Å. That took 1 step for the vacancy and 1 step for the saddle.", "Of 9 candidate hops, the potential has a finished band for 5. The search dropped 4 of the 9 beforehand, for lying over about 5 eV halfway or for sliding to another resting place. With no correction for the cell's size, it has the limiting hop's top at 3.23 eV. The lowest hops that this calculation left to the potential are one from Ti2 to Ti3, of 4.40 Å along c, with its top at 4.62 eV; one from Ti3 to Ti1, of 2.95 Å, at 5.01 eV.", "No barrier is given for all three directions, since the lowest path that was found between Ti's own sites needs a hop of 4.40 Å, while Ga's lie 2.82 Å from them, so that a cycle of jumps through those, which isn't tried, may be lower.", "The potential's own barrier is rough, as any over 3 eV is, since a potential learns few cells that are so squeezed.", "In the supercell the potential has 3.23 eV for the saddle that limits its own easiest path, and on the same structures, with no atom moved, a second potential, PET-OMat, has 3.11 eV."]}, "run_times": {"this_property": ["The learned potential PET-MAD, relaxations and nudged elastic bands for a vacancy's hops, then single points of the smaller cell in PET-OMat (69 atoms, at least 5 paths, minima and saddles relaxed again with 279 atoms): 4.2 min on 16 vCPUs (AMD EPYC).", "The learned potential PET-MAD, finite-difference Hessian to precondition DFT's steps, 5 runs (69 atoms): 43 to 72 s each on 4 vCPUs (AMD EPYC), summing to 5.1 min.", "r²SCAN single point, 11 runs (69 atoms, 64 k-points): 42 s to 2.0 min each on 16 vCPUs (AMD EPYC), summing to 15 min.", "Together these used 5.4 vCPU-hours."]}}